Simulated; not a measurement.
{"formula": "Bi2W2O9", "space_group": "Pbcn", "property": "doping limits", "method": {"name": "r²SCAN supercells of the charged native defects, at one k-point, corrected for their size, and set against HSE06's band edges", "program": "VASP 6.6.1, with our DFT code for the band edges and the permittivity, and pydefect 0.10.1 for the correction", "known_error": "Where two crystals' limits differed by 0.75 eV or more, the one with the lower value had reached the higher measured carrier density in 26 of 26 p-type pairs, mostly against three oxides, and 36 of 47 n-type ones, and in wide gaps the limits can be too hopeful by 0.7 eV or more."}, "notes": ["The limits are from vacancies of Bi, W and O; interstitial Bi, W and O; the antisites O on Bi, O on W, Bi on O, W on O, W on Bi and Bi on W. Of the sites of O, only three were calculated. Net charges are in brackets, with any spin. With its electrons paired, each is taken at its usual charges, or, if it has none, at growing charges of both signs, up to one that is too great for it, and beyond 4 only as far as its ions' full charges lead. Unpaired electrons are tried where one of those states has a level for them. A listed state needn't be the defect's stable one anywhere in the gap, and at a high charge may include carriers that the host traps beside it. The supercell has 208 atoms, and its images lie 10.9 Å apart. There, at one mean-value k-point, away from Γ, VASP relaxed 136 defect structures with PBEsol, and then, with r²SCAN, each defect's best at each charge that it held. A relaxation stops, often at its first step in the second functional, once it is predicted to gain under 4 meV more in the first or 8 meV in the second, and that gain is counted. One that runs out of steps may have up to 50 meV left. The size correction (after Kumagai and Oba) uses a static permittivity of 31 to 56 by axis.", "A limit is the Fermi level at which the first of these native defects costs nothing, and says nothing of whether a dopant dissolves or is shallow."], "structure": {"cell": {"a": 23.836, "b": 5.436, "c": 5.458}, "sites": [["Bi", "8d", 0.1963, 0.2282, 0.1342], ["W", "8d", 0.0764, 0.2543, 0.6666], ["O", "4c", 0, 0.6911, 0.25], ["O", "8d", 0.0655, 0.0424, 0.4254], ["O", "8d", 0.0879, 0.4694, 0.9937], ["O", "8d", 0.1515, 0.1809, 0.7268], ["O", "8d", 0.2498, 0.012, 0.4141]], "relaxed_in": "r²SCAN", "starting_structure": "a measured one from the Crystallography Open Database"}, "values": {"host_band_gap_eV": 3.57, "p_type_limit_above_valence_band_eV": 1.46, "n_type_limit_below_conduction_band_eV": null, "growth_for_these_limits": "the best for each doping"}, "ground_state": {"method": "r²SCAN", "program": "our DFT code", "energy_above_hull_meV_per_atom": 0, "magnetic_order": "none"}, "notes_on_the_results": {"notes": ["Aligned by the mean electrostatic potential, HSE06's valence-band top lies 0.51 eV below r²SCAN's, and its conduction-band bottom 0.33 eV above r²SCAN's, whose gap is 2.73 eV with the supercell's settings. These values leave out spin–orbit coupling, which narrows the ground state's gap by 0.09 eV. HSE06 can make a gap this wide too narrow, and both limits too hopeful. In our tests the limits were up to 0.7 eV too hopeful in main-group oxides and nitrides, and the gaps fell shortest in salts, while those of titanates and a tantalate were about right. The chemical potentials are bounded by the crystal's competing phases, calculated in our DFT code with r²SCAN at 0 K, and by O₂ at 1000 K and 1 bar, with free energies from CODATA and the NIST-JANAF tables. Any lower form of its own formula is ignored.", "p-type limit: 1.46 eV, counted from the valence-band top into the gap. With the Fermi level there, interstitial Bi (3+) costs nothing. This is in the growth that favours p-type doping most, with chemical potentials, counted from the elements at 0 K, of −2.05 eV for Bi, −5.95 eV for W and −1.10 eV for O, in equilibrium with O₂ gas at 1000 K and 1 bar and solid WO₃ from the Materials Project.", "In that growth, with the Fermi level at the valence-band top, the formation energies, in the order in which the donors would pin it, are −4.37 eV for interstitial Bi (3+), −2.71 eV for the O vacancy (2+), −6.09 eV for Bi on O (5+), −3.43 eV for W on Bi (3+), −6.78 eV for interstitial W (6+), −8.76 eV for W on O (8+), −4.14 eV for Bi on O (4+, spin 1/2), −1.89 eV for interstitial Bi (2+, spin 1/2), −6.48 eV for W on O (7+, spin 1/2), −2.09 eV for Bi on O (3+), −4.14 eV for W on O (6+), −2.62 eV for interstitial Bi (5+), −1.41 eV for interstitial Bi (4+, spin 1/2), −1.55 eV for W on O (5+, spin 1/2), −0.21 eV for W on Bi (2+, spin 1/2), 0.40 eV for W on O (4+), 1.43 eV for Bi on O (2+, spin 1/2), 2.68 eV for W on O (3+, spin 1/2), 5.10 eV for W on O (2+), 4.14 eV for Bi on O (+), 8.75 eV for O on W (2+, spin 1) and 5.04 eV for O on Bi (+). Where a defect costs more at a greater charge, by these energies it never takes that charge with the Fermi level in the gap. Interstitial Bi (3+) has 8 O at 2.32 to 2.80 Å.", "n-type limit: not settled, since a calculation gave no energy for the W vacancy (6−), which might pin first. The structures that did settle put it at 0.17 eV or more, counted from the conduction-band bottom into the gap. With the Fermi level at that value, the Bi vacancy (3−) costs nothing. This is with chemical potentials, counted from the elements at 0 K, of 0.00 eV for Bi, −1.85 eV for W and −2.47 eV for O, in equilibrium with elemental Bi and solid WO₃ from the Materials Project.", "In that growth, with the Fermi level at the conduction-band bottom, the formation energies, in the order in which the acceptors would pin it, are −0.52 eV for the Bi vacancy (3−), 0.18 eV for Bi on W (3−), 1.16 eV for interstitial O (2−), 4.59 eV for O on W (6−), 1.85 eV for Bi on W (2−, spin 1/2), 5.46 eV for O on W (5−, spin 1/2), 3.91 eV for O on Bi (3−), 2.75 eV for the Bi vacancy (2−, spin 1/2), 7.06 eV for O on W (4−), 2.71 eV for interstitial O (−, spin 1/2), 8.17 eV for O on W (3−, spin 1/2), 5.47 eV for O on Bi (2−, spin 1/2), 3.25 eV for Bi on W (−), 3.54 eV for Bi on O (−), 10.56 eV for O on W (2−) and 6.76 eV for O on Bi (−). Around the Bi vacancy (3−), its 6 nearest O (at first 2.18 to 2.52 Å away) move about 0.2 Å outwards.", "O on Bi (3+), O on Bi (2+) and O on W (+) are left out, since each doesn't hold that charge here, and takes electrons from the valence band or from distant atoms. O on Bi (5−), O on Bi (4−), O on W (8−), O on W (7−), Bi on O (3−), Bi on O (2−), W on O (2−) and W on O (−) are left out, since each doesn't hold that charge here, and gives electrons to the conduction band or to distant atoms. Whether a defect holds a charge was tested only in PBEsol or r²SCAN, so a state that is left out might be held with the Fermi level between r²SCAN's band edge and HSE06's. One of the runs for each of W on O (4+), O on Bi (3−), O on Bi (5−), O on W (6−) and O on W (8−) gave no usable energy, so a cheaper form may have been missed. A hole or an electron in a wide orbital that is made of a band's own states is taken to move with that band's edge from r²SCAN to HSE06. The formation energies above include that change, which is 0.51 eV for O on W (2+, spin 1), 0.33 eV for W on Bi (2+, spin 1/2), 0.51 eV for the Bi vacancy (2−, spin 1/2) and 0.66 eV for Bi on O (−).", "The remaining notes are on the crystal's structure and ground state.", "The crystal's relaxation began in space group Pna2_1 with 52 atoms in the primitive cell, and ended within 0.03 Å of the higher symmetry of space group Pbcn.", "Without spin–orbit coupling, a wide gap in r²SCAN of an oxide of Bi is typically within about 10% of the measured edge of absorption."]}, "run_times": {"this_property": ["Our DFT code, r²SCAN single point (52 atoms, 18 k-points): 45 s on 4 vCPUs (AMD EPYC).", "Our DFT code, r²SCAN single point (52 atoms, 50 k-points): 35 s on 16 vCPUs (AMD EPYC).", "Our DFT code, HSE06 single point with band energies (52 atoms, 18 k-points, bands at 4 k-points): 6.8 min on 32 vCPUs (AMD EPYC).", "Our DFT code, r²SCAN single point with band energies (52 atoms, 30 k-points, bands at 4 k-points): 36 s on 16 vCPUs (AMD EPYC).", "Our DFT code, r²SCAN DFPT Γ-point phonons, permittivity and Born charges with their ground state (52 atoms, 24 k-points, further k-points of its own for the field's response): 12 min on 16 vCPUs (AMD EPYC).", "pydefect, finite-size charge corrections, 162 runs: 2 to 6 s each on 4 vCPUs, summing to 10 min.", "Its runs, timed or not, include those on the perfect crystal, and any on an element, but not those behind its hull of competing phases."]}}